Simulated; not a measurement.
{"formula": "Sr2CuAu3Ge4", "space_group": "P-4m2", "property": "relaxed structure and formation energy", "method": {"name": "r²SCAN", "program": "our DFT code", "known_error": "On alloys and other crystals with few anions or none in our tests, it missed measured formation enthalpies by 0.05 eV per atom and volumes by 1.5% on average. Its competing phases and elements may have used any of our builds. Put on one zero, their energies agreed within 0.13 meV per atom in nine of ten, but about one magnetic run in fifty ended in another state."}, "notes": ["A learned potential took the relaxation's first steps, and DFT finished it. No distortion of lower symmetry was looked for, except any that an order of spins or orbitals brings, so the crystal may be unstable against one.", "The values with spin–orbit coupling rest on a further run, with no atom moved. All the others leave it out. In our tests on six compounds, our DFT code and VASP differed by 0.01 eV per atom on average in the coupling's effect on the formation energy.", "The hull is built from a list of measured and predicted phases of these elements, in the same method. Most of those were relaxed by a learned potential and then loosely by DFT, which in a few left the potential's cell as it was.", "In our tests the cohesive energies of 22 transition metals missed by 0.4 eV per atom on average, and a compound carries its elements' errors in proportion.", "The states at the Fermi level are averaged over about 0.1 eV.", "A label such as Au1 counts that element's sites, in the structure's order.", "The formation energy is relative to fcc Sr (ferromagnetic in r²SCAN, unlike the real metal; the moments lower that metal by about 8 meV per Sr atom), fcc Cu, fcc Au and diamond Ge.", "Our list of phases has no other structure of this formula, so none was compared."], "values": {"formation_energy_eV_per_atom": -0.469, "energy_above_hull_meV_per_atom": 22, "cohesive_energy_eV_per_atom": 3.8, "band_gap_eV": 0.0, "states_at_fermi_level_per_eV_per_atom": 0.35, "unenhanced_sommerfeld_coefficient_mJ_per_K2_per_mol_of_atoms": 0.83, "density_g_per_cm3": 8.93, "volume_Å3_per_atom": 20.83, "magnetic_order": "none", "formation_energy_with_spin_orbit_eV_per_atom": -0.487, "band_gap_with_spin_orbit_eV": 0.0, "states_at_fermi_level_with_spin_orbit_per_eV_per_atom": 0.35, "dimensions_of_bonding": 3, "is_polar": false, "nearest_neighbours_Å": {"Au–Ge": 2.56, "Cu–Ge": 2.58, "Sr–Ge": 3.36}, "neighbours": {"Sr": "8 Ge (4 at 3.36 and 4 at 3.53 Å), 6 Au (4 at 3.38 and 2 at 3.41 Å) and 2 Cu at 3.41 Å [1 more Ge at 3.94 Å]", "Cu": "4 Ge at 2.58 Å, 4 Au at 3.12 Å and 4 Sr at 3.41 Å", "Au1": "4 Ge at 2.58 Å, 4 Cu at 3.12 Å and 4 Sr at 3.41 Å", "Au2": "5 Ge (1 at 2.56 and 4 at 2.65 Å) and 4 Sr at 3.38 Å", "Ge1 and Ge2": "4 Au at 2.65 Å, 4 Ge at 3.12 Å and 4 Sr at 3.53 Å [distorted cuboctahedron]", "Ge3": "3 Au (1 at 2.56 and 2 at 2.58 Å), 2 Cu at 2.58 Å and 4 Sr at 3.36 Å [1 more Sr at 3.94 Å]"}, "lowest_mixture_of_other_formulas": [{"formula": "SrAu2Ge2", "space_group": "I4/mmm", "share_of_atoms": 0.685, "formation_energy_eV_per_atom": -0.514, "structure_is_from": "the Materials Project"}, {"formula": "Sr2AuGe3", "space_group": "Fmmm", "share_of_atoms": 0.156, "formation_energy_eV_per_atom": -0.722, "structure_is_from": "OQMD"}, {"formula": "SrCu9Ge4", "space_group": "I4/mcm", "share_of_atoms": 0.156, "formation_energy_eV_per_atom": -0.168, "structure_is_from": "the Materials Project"}, {"formula": "Ge", "share_of_atoms": 0.004}], "energy_above_that_mixture_meV_per_atom": 22}, "structure": {"cell": {"a": 4.408, "c": 10.718}, "sites": [["Sr", "2g", 0, 0.5, 0.2425], ["Cu", "1a", 0, 0, 0], ["Au", "1b", 0.5, 0.5, 0], ["Au", "2g", 0, 0.5, 0.6364], ["Ge", "1c", 0.5, 0.5, 0.5], ["Ge", "1d", 0, 0, 0.5], ["Ge", "2g", 0, 0.5, 0.8754]], "relaxed_in": "r²SCAN", "before_relaxation": {"source": "a calculated one from the Alexandria database", "space_group": "P-4m2", "cell": {"a": 4.459, "c": 10.873}, "sites": [["Sr", "2g", 0, 0.5, 0.2414], ["Cu", "1a", 0, 0, 0], ["Au", "1b", 0.5, 0.5, 0], ["Au", "2g", 0, 0.5, 0.6383], ["Ge", "1c", 0.5, 0.5, 0.5], ["Ge", "1d", 0, 0, 0.5], ["Ge", "2g", 0, 0.5, 0.8763]]}}, "notes_on_the_results": {"notes": ["No lower state came from starting with parallel spins."]}, "run_times": {"relaxation_and_ground_state": ["The learned potential PET-MAD, first guess at the structure, which DFT may not use (10 atoms): 18 s on 4 vCPUs (AMD EPYC).", "Our DFT code, r²SCAN single point, 5 runs (10 atoms): from 10 s (75 k-points, spin-polarised) to 32 s (432 k-points) on 4 vCPUs (AMD EPYC), summing to 1.7 min.", "Our DFT code, r²SCAN relaxation, 2 runs (10 atoms, 4 steps): 9 s (196 k-points) and 17 s (432 k-points) on 16 vCPUs (AMD EPYC).", "Our DFT code, r²SCAN single point with band energies (10 atoms, 256 k-points, bands at 121 k-points): 16 s on 16 vCPUs (AMD EPYC).", "Our DFT code, r²SCAN single point with density of states (10 atoms, 147 k-points, 1,176-point k-mesh for the density of states): 14 s on 16 vCPUs (AMD EPYC).", "Our DFT code, r²SCAN+SOC single point with density of states (10 atoms, 147 k-points, 1,176-point k-mesh for the density of states): 46 s on 16 vCPUs (AMD EPYC).", "Together these used 35 vCPU-minutes."]}}